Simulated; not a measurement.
{"series": "Ions by the loss of NHtBu from Ge(NHtBu)X3, in the gas", "what_changes": "the ligand X", "about": "These values are gathered from the members' own records, and the series may have further members that aren't given here. A pair of members is compared in the methods that have both. The methods disagree on it if two put it in opposite orders, each by more than any stated margin, and it's otherwise too close to tell if one is within that margin. Signs are counted likewise. A percentage is null where the mean size is within the margin. Agreement between methods doesn't show that they're right.", "quantities": [{"quantity": "the threshold at 0 K of dissociative attachment, with the electron on what is lost, in eV", "methods_and_checks": ["A threshold is the least energy that an electron has to bring for the parts at rest, with no barrier or resonance calculated, and a negative one means that the step gives out energy. Single points in PySCF, in a triple-zeta basis with diffuse functions (quadruple zeta for CCSD(T)), on ωB97X-D3(BJ) structures, with a shared spin–orbit shift and, unless the value is vertical, zero-point energy. A member may never have been made. Each ion has the lowest form that any start reached. Other isomers weren't searched for, and may lie lower. Thresholds of attachment aren't checked against measurements."], "members": [{"member": "e⁻ + GeH3(NHtBu) → GeH3 + NHtBu⁻ (X = H)", "ωB97M-V": 2.55, "PBE0-D3(BJ)": 2.56, "r²SCAN-D4": 2.4, "B2GP-PLYP-D3(BJ)": 2.62, "CCSD(T)": 2.55}, {"member": "e⁻ + GeMe3(NHtBu) → GeMe3 + NHtBu⁻ (X = Me)", "ωB97M-V": 2.79, "PBE0-D3(BJ)": 2.76, "r²SCAN-D4": 2.61, "B2GP-PLYP-D3(BJ)": 2.84}, {"member": "e⁻ + GeCl3(NHtBu) → GeCl3 + NHtBu⁻ (X = Cl)", "ωB97M-V": 2.64, "PBE0-D3(BJ)": 2.62, "r²SCAN-D4": 2.44, "B2GP-PLYP-D3(BJ)": 2.73}], "agreement": {"margin": 0.05, "all methods": {"on_each_member's_sign": {"agree": 3, "disagree": 0}, "on_each_pair's_order": {"agree": 2, "disagree": 0, "too_close_to_tell": 1}}, "PBE0-D3(BJ) against ωB97M-V": {"on_each_member's_sign": {"agree": 3, "disagree": 0}, "on_each_pair's_order": {"agree": 3, "disagree": 0}, "mean_difference": -0.0133, "mean_absolute_difference_as_percent_of_the_mean_size": 0.8, "mean_absolute_difference_in_changes_between_members_as_percent_of_their_mean_size": 16.7}, "r²SCAN-D4 against ωB97M-V": {"on_each_member's_sign": {"agree": 3, "disagree": 0}, "on_each_pair's_order": {"agree": 2, "disagree": 0, "too_close_to_tell": 1}, "mean_difference": -0.177, "mean_absolute_difference_as_percent_of_the_mean_size": 6.6, "mean_absolute_difference_in_changes_between_members_as_percent_of_their_mean_size": 20.8}, "B2GP-PLYP-D3(BJ) against ωB97M-V": {"on_each_member's_sign": {"agree": 3, "disagree": 0}, "on_each_pair's_order": {"agree": 3, "disagree": 0}, "mean_difference": 0.07, "mean_absolute_difference_as_percent_of_the_mean_size": 2.6, "mean_absolute_difference_in_changes_between_members_as_percent_of_their_mean_size": 16.7}}}, {"quantity": "the threshold at 0 K of dissociative ionisation, in eV", "methods_and_checks": ["A threshold is the least energy that an electron has to bring for the parts at rest, with no barrier or resonance calculated, and a negative one means that the step gives out energy. Single points in PySCF, in a triple-zeta basis with diffuse functions (quadruple zeta for CCSD(T)), on ωB97X-D3(BJ) structures, with a shared spin–orbit shift and, unless the value is vertical, zero-point energy. A member may never have been made. Each ion has the lowest form that any start reached. Other isomers weren't searched for, and may lie lower. The check that follows covers only the members that are marked as within it. On 16 measured thresholds of dissociative ionisation (of halomethanes, three hydrides and three carbonyls), ωB97M-V is off by a mean of 0.25 eV (2.1%), which passes the limit of 3% that was set beforehand, as do its trends."], "members": [{"member": "e⁻ + GeH3(NHtBu) → GeH3⁺ + NHtBu + 2 e⁻ (X = H)", "ωB97M-V": 11.18, "PBE0-D3(BJ)": 11.18, "r²SCAN-D4": 11.18, "B2GP-PLYP-D3(BJ)": 11.25, "CCSD(T)": 11.33}, {"member": "e⁻ + GeMe3(NHtBu) → GeMe3⁺ + NHtBu + 2 e⁻ (X = Me)", "ωB97M-V": 9.77, "PBE0-D3(BJ)": 9.63, "r²SCAN-D4": 9.6, "B2GP-PLYP-D3(BJ)": 9.82}, {"member": "e⁻ + GeCl3(NHtBu) → GeCl3⁺ + NHtBu + 2 e⁻ (X = Cl)", "ωB97M-V": 11.86, "PBE0-D3(BJ)": 11.76, "r²SCAN-D4": 11.67, "B2GP-PLYP-D3(BJ)": 11.92}], "agreement": {"margin": 0.05, "all methods": {"on_each_member's_sign": {"agree": 3, "disagree": 0}, "on_each_pair's_order": {"agree": 3, "disagree": 0}}, "PBE0-D3(BJ) against ωB97M-V": {"on_each_member's_sign": {"agree": 3, "disagree": 0}, "on_each_pair's_order": {"agree": 3, "disagree": 0}, "mean_difference": -0.08, "mean_absolute_difference_as_percent_of_the_mean_size": 0.7, "mean_absolute_difference_in_changes_between_members_as_percent_of_their_mean_size": 6.7}, "r²SCAN-D4 against ωB97M-V": {"on_each_member's_sign": {"agree": 3, "disagree": 0}, "on_each_pair's_order": {"agree": 3, "disagree": 0}, "mean_difference": -0.12, "mean_absolute_difference_as_percent_of_the_mean_size": 1.1, "mean_absolute_difference_in_changes_between_members_as_percent_of_their_mean_size": 9.1}, "B2GP-PLYP-D3(BJ) against ωB97M-V": {"on_each_member's_sign": {"agree": 3, "disagree": 0}, "on_each_pair's_order": {"agree": 3, "disagree": 0}, "mean_difference": 0.06, "mean_absolute_difference_as_percent_of_the_mean_size": 0.5, "mean_absolute_difference_in_changes_between_members_as_percent_of_their_mean_size": 1.0}}}, {"quantity": "the threshold at 0 K of dissociative attachment, with the electron on what remains, in eV", "methods_and_checks": ["A threshold is the least energy that an electron has to bring for the parts at rest, with no barrier or resonance calculated, and a negative one means that the step gives out energy. Single points in PySCF, in a triple-zeta basis with diffuse functions (quadruple zeta for CCSD(T)), on ωB97X-D3(BJ) structures, with a shared spin–orbit shift and, unless the value is vertical, zero-point energy. A member may never have been made. Each ion has the lowest form that any start reached. Other isomers weren't searched for, and may lie lower. Thresholds of attachment aren't checked against measurements."], "members": [{"member": "e⁻ + GeH3(NHtBu) → GeH3⁻ + NHtBu (X = H)", "ωB97M-V": 1.65, "PBE0-D3(BJ)": 1.6, "r²SCAN-D4": 1.45, "B2GP-PLYP-D3(BJ)": 1.83, "CCSD(T)": 1.75}, {"member": "e⁻ + GeMe3(NHtBu) → GeMe3⁻ + NHtBu (X = Me)", "ωB97M-V": 2.31, "PBE0-D3(BJ)": 2.27, "r²SCAN-D4": 2.11, "B2GP-PLYP-D3(BJ)": 2.4}, {"member": "e⁻ + GeCl3(NHtBu) → GeCl3⁻ + NHtBu (X = Cl)", "ωB97M-V": -0.5, "PBE0-D3(BJ)": -0.51, "r²SCAN-D4": -0.64, "B2GP-PLYP-D3(BJ)": -0.35}], "agreement": {"margin": 0.05, "all methods": {"on_each_member's_sign": {"agree": 3, "disagree": 0}, "on_each_pair's_order": {"agree": 3, "disagree": 0}}, "PBE0-D3(BJ) against ωB97M-V": {"on_each_member's_sign": {"agree": 3, "disagree": 0}, "on_each_pair's_order": {"agree": 3, "disagree": 0}, "mean_difference": -0.0333, "mean_absolute_difference_as_percent_of_the_mean_size": 2.2, "mean_absolute_difference_in_changes_between_members_as_percent_of_their_mean_size": 1.4}, "r²SCAN-D4 against ωB97M-V": {"on_each_member's_sign": {"agree": 3, "disagree": 0}, "on_each_pair's_order": {"agree": 3, "disagree": 0}, "mean_difference": -0.18, "mean_absolute_difference_as_percent_of_the_mean_size": 12.1, "mean_absolute_difference_in_changes_between_members_as_percent_of_their_mean_size": 2.1}, "B2GP-PLYP-D3(BJ) against ωB97M-V": {"on_each_member's_sign": {"agree": 3, "disagree": 0}, "on_each_pair's_order": {"agree": 3, "disagree": 0}, "mean_difference": 0.14, "mean_absolute_difference_as_percent_of_the_mean_size": 9.4, "mean_absolute_difference_in_changes_between_members_as_percent_of_their_mean_size": 3.2}}}]}